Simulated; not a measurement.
{"formula": "C14H26Cu2N4O10", "space_group": "P-1", "property": "relaxed structure and formation energy", "method": {"name": "r²SCAN+rVV10", "program": "dft", "known_error": "On molecular and organic crystals with hydrogen in our tests, none with a Hubbard U, it put 14 formation energies 0.1 eV per atom below their measured enthalpies, and made volumes 5% too small, on average. Its competing phases and elements may have used any of our builds. Put on one zero, their energies agreed within 0.13 meV per atom in nine of ten, but about one magnetic run in fifty ended in another state."}, "notes": ["The hull is built from a list of measured and predicted phases of these elements, in the same method. Most of those were relaxed by a learned potential and then loosely by DFT, which in a few left the potential's cell as it was.", "The formula unit of a net moment is CuC₇O₅N₂H₁₃.", "In our tests the cohesive energies of 22 transition metals missed by 0.4 eV per atom on average, and a compound carries its elements' errors in proportion.", "The formation energy leaves out zero-point energy, which matters with so much hydrogen, and in our tests those of compounds rich in N–H bonds lay 0.06 to 0.19 eV per atom below their measured enthalpies.", "An organic compound can lie far above the hull and still keep, since its bonds change only over high barriers.", "The groups are judged by their atoms' distances, and leave out bonds to metals.", "A label such as N1 counts that element's sites, in the structure's order.", "The formation energy is relative to N₂ molecules, H₂ molecules, fcc Cu, graphite and O₂ molecules.", "Our list of phases has no other structure of this formula, so none was compared.", "r²SCAN binds monovalent Cu in oxides too weakly against divalent Cu and the metal, by about 0.1 eV for each Cu atom in our test against measurement. So it makes Cu₂O unstable against CuO and Cu, though the real one is stable.", "Without a U, the gap in r²SCAN+rVV10 of a compound with moments on an open d shell can be several times too narrow.", "r²SCAN+rVV10 can choose the wrong magnetic order, or give one to a crystal that really has none."], "caution": "Some of these results are doubtful; see the notes after them.", "values": {"formation_energy_eV_per_atom": -0.503, "energy_above_hull_meV_per_atom": 142, "cohesive_energy_eV_per_atom": 4.51, "band_gap_eV": 1.28, "gap_is_direct": true, "least_direct_gap_eV": 1.28, "density_g_per_cm3": 1.82, "volume_Å3_per_atom": 8.77, "magnetic_order": "ferromagnetic", "kind_of_order_is_decided_in_this_method": false, "net_moment_μB_per_formula_unit": 1.0, "covalent_groups_of_non_metals_per_formula_unit": {"CH5N": 4, "C10H2O8": 1, "H2O": 2}, "dimensions_of_bonding": 3, "is_polar": false, "nearest_neighbours_Å": {"H–O": 0.98, "N–H": 1.02, "H–C": 1.08, "C–O": 1.24, "C–C": 1.39, "Cu–O": 1.99}, "neighbours": {"N1 and N2": "2 H at 1.02 to 1.03 Å (107° apart), 1 C at 1.47 Å and 1 Cu at 2.00 to 2.01 Å (C–N–Cu 120°)", "H1": "1 N at 1.02 Å, facing 1 O at 2.07 Å (N–H···O 171°)", "H2, H4, H7, H9, H10, H12 and H13": "1 C at 1.08 to 1.09 Å", "H3 and H5": "1 N at 1.02 to 1.03 Å, facing 1 O at 1.89 to 1.97 Å (N–H···O 171 to 175°)", "H6": "1 N at 1.02 Å, facing 1 O at 2.65 Å (N–H···O 132°)", "H8 and H11": "1 O at 0.98 to 0.99 Å, facing 1 O at 1.68 to 1.72 Å (O–H···O 160 to 168°)", "Cu1 and Cu2": "4 O (2 at 1.99 to 2.03 and 2 at 2.37 to 2.40 Å) and 2 N at 2.00 to 2.01 Å", "C1 and C4": "3 C at 1.39 to 1.50 Å", "C2": "1 H at 1.08 Å and 2 C at 1.39 Å (C–C–C 121°)", "C3 and C5": "2 O at 1.24 to 1.28 Å (125 to 127° apart) and 1 C at 1.50 Å", "C6 and C7": "3 H at 1.09 Å and 1 N at 1.47 Å", "O1 and O3": "1 C at 1.27 to 1.28 Å and 1 Cu at 1.99 to 2.03 Å (C–O–Cu 124 to 125°)", "O2 and O4": "1 C at 1.24 to 1.25 Å", "O5": "2 H at 0.98 and 0.99 Å (108° apart) and 2 Cu at 2.37 and 2.40 Å (Cu–O–Cu 130°)"}, "lowest_mixture_of_other_formulas": [{"formula": "(NH4)2CO3·H2O", "space_group": "Pnma", "share_of_atoms": 0.455, "formation_energy_eV_per_atom": -0.855, "structure_is_from": "OQMD"}, {"formula": "C", "share_of_atoms": 0.223}, {"formula": "H2O", "space_group": "R-3", "share_of_atoms": 0.161, "formation_energy_eV_per_atom": -1.067, "structure_is_from": "the Materials Project"}, {"formula": "NH3·H2O", "space_group": "Pbca", "share_of_atoms": 0.125, "formation_energy_eV_per_atom": -0.675}, {"formula": "Cu", "share_of_atoms": 0.036}], "energy_above_that_mixture_meV_per_atom": 142}, "structure": {"cell": {"a": 7.357, "b": 8.605, "c": 8.788, "alpha": 100.45, "beta": 93.25, "gamma": 114.87}, "sites": [["N", "2i", 0.1063, 0.8751, 0.1259], ["N", "2i", 0.3428, 0.5329, 0.1707], ["H", "2i", 0.0169, 0.2286, 0.8539], ["H", "2i", 0.104, 0.2881, 0.5859], ["H", "2i", 0.1744, 0.8242, 0.0464], ["H", "2i", 0.1706, 0.0173, 0.3598], ["H", "2i", 0.2249, 0.4121, 0.166], ["H", "2i", 0.282, 0.6093, 0.1353], ["H", "2i", 0.3099, 0.8941, 0.32], ["H", "2i", 0.3004, 0.1202, 0.853], ["H", "2i", 0.3452, 0.6354, 0.4108], ["H", "2i", 0.3743, 0.0883, 0.25], ["H", "2i", 0.4581, 0.1877, 0.0091], ["H", "2i", 0.4216, 0.2652, 0.661], ["H", "2i", 0.4956, 0.5206, 0.373], ["Cu", "1a", 0, 0, 0], ["Cu", "1e", 0.5, 0.5, 0], ["C", "2i", 0.0464, 0.6614, 0.6021], ["C", "2i", 0.056, 0.3799, 0.5482], ["C", "2i", 0.0787, 0.8311, 0.7091], ["C", "2i", 0.1043, 0.5403, 0.6509], ["C", "2i", 0.2321, 0.586, 0.8064], ["C", "2i", 0.2484, 0.974, 0.2723], ["C", "2i", 0.4461, 0.6112, 0.3333], ["O", "2i", 0.0346, 0.1885, 0.1842], ["O", "2i", 0.1981, 0.9727, 0.6819], ["O", "2i", 0.26, 0.4617, 0.8461], ["O", "2i", 0.3072, 0.7419, 0.884], ["O", "2i", 0.3351, 0.1897, 0.9622]], "relaxed_in": "r²SCAN+rVV10", "before_relaxation": {"source": "a measured one from the Crystallography Open Database", "space_group": "P-1", "cell": {"a": 7.531, "b": 8.748, "c": 8.767, "alpha": 100.59, "beta": 93.59, "gamma": 115.24}, "sites": [["N", "2i", 0.1037, 0.8801, 0.1316], ["N", "2i", 0.3436, 0.533, 0.169], ["H", "2i", 0.0019, 0.1962, 0.8437], ["H", "2i", 0.0993, 0.3034, 0.5768], ["H", "2i", 0.1786, 0.836, 0.0561], ["H", "2i", 0.1847, 0.0299, 0.3538], ["H", "2i", 0.2335, 0.4268, 0.1722], ["H", "2i", 0.288, 0.6072, 0.1355], ["H", "2i", 0.2882, 0.9033, 0.3224], ["H", "2i", 0.3056, 0.1185, 0.8678], ["H", "2i", 0.3468, 0.6405, 0.3949], ["H", "2i", 0.3642, 0.0743, 0.2544], ["H", "2i", 0.445, 0.196, 0.0138], ["H", "2i", 0.4452, 0.2677, 0.6651], ["H", "2i", 0.4893, 0.5473, 0.3771], ["Cu", "1a", 0, 0, 0], ["Cu", "1e", 0.5, 0.5, 0], ["C", "2i", 0.0462, 0.6581, 0.6054], ["C", "2i", 0.0591, 0.3837, 0.5454], ["C", "2i", 0.0804, 0.8277, 0.7126], ["C", "2i", 0.1063, 0.5409, 0.6508], ["C", "2i", 0.2343, 0.5849, 0.8079], ["C", "2i", 0.2473, 0.9804, 0.2779], ["C", "2i", 0.4419, 0.6206, 0.3327], ["O", "2i", 0.0313, 0.1882, 0.1819], ["O", "2i", 0.2011, 0.9659, 0.6862], ["O", "2i", 0.2709, 0.464, 0.8404], ["O", "2i", 0.3002, 0.7348, 0.8915], ["O", "2i", 0.3346, 0.1901, 0.9651]]}}, "measured": ["Measured at 120 K: a = 7.531 Å, b = 8.748 Å, c = 8.767 Å, α = 100.59°, β = 93.59° and γ = 115.24° (Karabach et al., Crystal Growth & Design, 2008; COD 4503811). The relaxed volume is 3.2% smaller. In the measured cell, the relaxed fractional coordinates put every atom but H within 0.11 Å of its measured place, and every H within 0.26 Å. A measured place of H is often rough, above all where it was found with X-rays, which hardly see H and put it too near the atom that it is bonded to."], "notes_on_the_results": {"notes": ["DFT reaches this structure both by itself and after a learned potential has taken the relaxation's first steps. No distortion of lower symmetry was looked for, except any that an order of spins or orbitals brings, so the crystal may be unstable against one.", "Another state ties with parallel spins, which are shown by convention.", "The lowest orders that were compared lie within 1 meV per magnetic atom of each other, so in this method the crystal would order only below about 10 K, if at all, unless other pairs of spins couple more strongly.", "Through its 2 N and 4 O, each Cu shares corners with 2 Cu (Cu–O–Cu 130°). That count leaves out C.", "The magnetic order is undecided, since the lowest states are too close to rank with confidence.", "The band gap is direct, at the zone-boundary point k = (0.5, −0.5, 0). Both edges of the gap belong to the minority spin. The valence bands are as high at Γ, to within 0.01 eV. The conduction bands are as low at the zone-boundary point k = (0.5, 0, 0), to within 0.01 eV. Here k is in the reciprocal axes of the conventional cell."]}, "run_times": {"relaxation_and_ground_state": ["The learned potential PET-MAD, first guess at the structure, which DFT may not use (56 atoms): 33 s on 4 vCPUs (AMD EPYC).", "r²SCAN+rVV10 single point, 24 runs: from 10 s (56 atoms, 18 k-points, light settings) to 93 s (112 atoms, 48 k-points, spin-polarised) on 16 vCPUs (AMD EPYC), summing to 9.0 min.", "r²SCAN+rVV10 relaxation, 3 runs (56 atoms, spin-polarised): from 34 s (18 k-points, 8 steps) to 72 s (3×3×3 k-mesh, 12 steps) on 16 vCPUs (AMD EPYC), summing to 2.7 min.", "r²SCAN+rVV10 single point with band energies, 3 runs (56 atoms, 96 k-points, spin-polarised): from 45 s (bands at 30 k-points) to 78 s (bands at 108 k-points) on 16 vCPUs (AMD EPYC), summing to 3.2 min.", "Together these used 4.0 vCPU-hours."]}}